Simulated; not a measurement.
{"material": "amorphous La₀.₉Y₀.₁O₁.₅ on 4H-SiC", "family": "amorphous insulators on GaN and silicon carbide", "design": {"channel": "4H-SiC", "host": "La", "guest": "Y", "share": 0.1, "nitrogen": 0}, "what": "one cell of amorphous La₀.₉Y₀.₁O₁.₅", "formula": "La34Y4O57", "method": "Quenched from the melt with the learned potential PET-MAD, which also gave the vibrations, and relaxed with its cell in r²SCAN (our DFT code). The gap with vibrations is from one snapshot, so its difference from the gap at rest is noisy. A gap is at Γ. It passes over one filled level for every 20 anions, and up to as many empty ones that are spread over fewer than ten atoms. The optical permittivity is from r²SCAN in VASP.", "check_against_measurements": {"summary": "Barriers for holes were compared with 18 photoemission values from three groups, mostly of simple oxides on GaN. A change of insulator within one group's values was 0.63 eV off, against 1.03 eV for predicting no change, but among the metal oxides alone it was hardly better than predicting no change. Barriers for electrons failed the same check (1.6 eV off, no better than no change), and oxynitrides, the interface's own dipole and the other properties are unchecked.", "properties": {"barrier for holes": {"bar": "missed, with an error in a change of 0.63 eV, where 0.5 was allowed and predicting no change gives 1.03", "least_change_taken_as_resolved": "0.65 eV"}}, "failed": {"barrier for electrons": "an error in a change of 1.63 eV, against a bar of 0.50 and 1.60 for predicting no change"}}, "known_limit": "Against 12 measured cases on GaN and SiC, ten of this method's conduction edges were within about 0.8 eV, as often high as low. MgO's was about 3 eV too low, and that of an oxide of Al and Ti 1.5 eV too high. So a change in the barrier for electrons between insulators was no better than predicting none.", "caveats": ["By our own rule, a cell is partly crystallised if its cations' strongest Bragg peak is over half a perfect crystal's. Glassy ones have 0.15 to 0.4 of it, and some lie between.", "The hybrid's gaps of these glasses can miss those of real films by about 2 eV either way. Silica's is 9.9 eV against a measured 8.9 (Afanas'ev and Stesmans, 2000), and MgO's barriers on GaN are 2.3 eV for holes and 0.1 for electrons, against a measured 1.2 and 2.8 (Supardan and colleagues, 2019)."], "quench_ps": 13.8, "partly_crystallised": true, "density_g_cm3": 5.729, "optical_permittivity_zz": 3.93, "gap_ev": {"r2scan": 3.201, "hse06": 4.143, "dielectric_dependent_pbe0": 4.909, "dielectric_dependent_pbe0_with_vibrations": 4.611}, "cations": {"La": {"anions_around": 5.971, "median_bond_angstrom": 2.437}, "Y": {"anions_around": 5.25, "median_bond_angstrom": 2.25}}, "largest_force_left_ev_angstrom": 0.044, "structure_from_learned_potential": {"lattice_angstrom": [[11.993, 0.0, 0.0], [0.0, 11.993, 0.0], [0.0, 0.0, 11.993]], "sites_fractional": [["O", 0.9638, 0.7068, 0.1026], ["O", 0.2278, 0.2615, 0.9432], ["Y", 0.4399, 0.062, 0.7709], ["La", 0.0017, 0.4308, 0.5438], ["La", 0.1826, 0.6909, 0.4406], ["O", 0.8225, 0.779, 0.6272], ["La", 0.2364, 0.0998, 0.0536], ["O", 0.2482, 0.4955, 0.0891], ["La", 0.6575, 0.1757, 0.9429], ["La", 0.8921, 0.8706, 0.4659], ["La", 0.1539, 0.9655, 0.6037], ["La", 0.695, 0.8679, 0.7566], ["O", 0.6027, 0.6962, 0.7011], ["O", 0.3713, 0.3184, 0.3494], ["La", 0.6493, 0.4648, 0.0967], ["Y", 0.3019, 0.1956, 0.4723], ["La", 0.2574, 0.5606, 0.7211], ["O", 0.8689, 0.2367, 0.253], ["O", 0.9303, 0.4326, 0.9907], ["O", 0.4421, 0.0907, 0.4115], ["O", 0.8614, 0.4929, 0.4215], ["La", 0.6137, 0.046, 0.5028], ["La", 0.0705, 0.5583, 0.0321], ["O", 0.5, 0.2274, 0.8171], ["O", 0.6604, 0.1659, 0.3524], ["La", 0.3425, 0.9413, 0.326], ["O", 0.4874, 0.5471, 0.058], ["O", 0.9477, 0.9844, 0.295], ["Y", 0.902, 0.6054, 0.2792], ["O", 0.8786, 0.5452, 0.672], ["O", 0.5893, 0.0112, 0.8771], ["La", 0.851, 0.4292, 0.8183], ["La", 0.5118, 0.6468, 0.8775], ["La", 0.523, 0.9198, 0.0474], ["La", 0.9647, 0.2726, 0.0987], ["O", 0.0182, 0.7299, 0.3409], ["La", 0.0236, 0.1539, 0.3777], ["O", 0.392, 0.7648, 0.9997], ["O", 0.2956, 0.1395, 0.6528], ["La", 0.9894, 0.7183, 0.7152], ["La", 0.5053, 0.2079, 0.2404], ["La", 0.0535, 0.8531, 0.1964], ["La", 0.2398, 0.8224, 0.8938], ["O", 0.5595, 0.6638, 0.442], ["O", 0.3575, 0.5833, 0.5608], ["O", 0.8937, 0.2609, 0.5031], ["O", 0.1118, 0.5833, 0.5962], ["O", 0.3787, 0.059, 0.1644], ["O", 0.5375, 0.3032, 0.0584], ["O", 0.0277, 0.4759, 0.2141], ["O", 0.7466, 0.6239, 0.1647], ["O", 0.7538, 0.0222, 0.6384], ["O", 0.096, 0.8787, 0.7774], ["La", 0.8839, 0.1598, 0.6623], ["La", 0.7481, 0.337, 0.3917], ["O", 0.4072, 0.4678, 0.8136], ["O", 0.2288, 0.7965, 0.2441], ["La", 0.3591, 0.6642, 0.1645], ["O", 0.1274, 0.2175, 0.188], ["O", 0.0578, 0.8095, 0.5564], ["O", 0.6148, 0.0877, 0.1132], ["O", 0.2934, 0.8417, 0.4957], ["Y", 0.7912, 0.7515, 0.0303], ["O", 0.5147, 0.9436, 0.6474], ["O", 0.9912, 0.0421, 0.5375], ["O", 0.7288, 0.8752, 0.1379], ["O", 0.3527, 0.7232, 0.7615], ["O", 0.0096, 0.339, 0.7192], ["O", 0.7455, 0.273, 0.7727], ["O", 0.7977, 0.7103, 0.3967], ["O", 0.1455, 0.3082, 0.4513], ["O", 0.3341, 0.0, 0.9029], ["O", 0.1304, 0.6402, 0.8601], ["O", 0.4735, 0.8222, 0.2238], ["La", 0.3789, 0.385, 0.9833], ["La", 0.7326, 0.6147, 0.5543], ["O", 0.0461, 0.1062, 0.7734], ["O", 0.865, 0.827, 0.8733], ["O", 0.3, 0.5614, 0.325], ["La", 0.2004, 0.3985, 0.2698], ["O", 0.2, 0.0611, 0.4137], ["La", 0.4511, 0.758, 0.5886], ["La", 0.4659, 0.4898, 0.421], ["La", 0.5744, 0.379, 0.732], ["La", 0.9729, 0.9832, 0.9025], ["O", 0.8626, 0.1279, 0.008], ["O", 0.6333, 0.7777, 0.9395], ["O", 0.6186, 0.4235, 0.5438], ["O", 0.7033, 0.9318, 0.3831], ["La", 0.1681, 0.2417, 0.7654], ["O", 0.6007, 0.4063, 0.2766], ["O", 0.6623, 0.4823, 0.8806], ["La", 0.771, 0.0513, 0.2223], ["La", 0.6479, 0.7639, 0.2924], ["O", 0.1154, 0.9459, 0.0257]]}, "structure_after_r2scan": {"lattice_angstrom": [[12.071, 0.24, 0.307], [0.24, 12.059, -0.211], [0.307, -0.211, 11.944]], "sites_fractional": [["O", 0.9638, 0.6983, 0.0964], ["O", 0.2164, 0.2684, 0.9594], ["Y", 0.4326, 0.0693, 0.772], ["La", 0.0004, 0.4309, 0.5463], ["La", 0.1907, 0.6902, 0.4441], ["O", 0.8216, 0.7779, 0.63], ["La", 0.2343, 0.0955, 0.0612], ["O", 0.2476, 0.5015, 0.0874], ["La", 0.6528, 0.1704, 0.9443], ["La", 0.8781, 0.89, 0.4817], ["La", 0.1499, 0.9654, 0.6041], ["La", 0.6901, 0.8692, 0.7585], ["O", 0.6027, 0.7049, 0.6998], ["O", 0.369, 0.3239, 0.3482], ["La", 0.6475, 0.4666, 0.095], ["Y", 0.2971, 0.2058, 0.4724], ["La", 0.2618, 0.5608, 0.7173], ["O", 0.8745, 0.2293, 0.2559], ["O", 0.9207, 0.4318, 0.9876], ["O", 0.442, 0.0984, 0.4096], ["O", 0.8605, 0.4923, 0.4216], ["La", 0.6084, 0.0563, 0.5039], ["La", 0.0722, 0.5472, 0.0219], ["O", 0.4929, 0.2314, 0.8245], ["O", 0.6624, 0.1682, 0.3517], ["La", 0.3452, 0.9444, 0.3307], ["O", 0.4861, 0.5472, 0.056], ["O", 0.9479, 0.9781, 0.2994], ["Y", 0.9059, 0.5933, 0.2748], ["O", 0.8755, 0.547, 0.6764], ["O", 0.574, 0.0107, 0.8807], ["La", 0.8456, 0.4291, 0.8189], ["La", 0.5135, 0.6482, 0.8757], ["La", 0.5325, 0.9156, 0.058], ["La", 0.9696, 0.2775, 0.1018], ["O", 0.0508, 0.6774, 0.3187], ["La", 0.0271, 0.1535, 0.3747], ["O", 0.3913, 0.776, 0.9988], ["O", 0.2992, 0.1608, 0.6534], ["La", 0.9901, 0.7199, 0.712], ["La", 0.509, 0.2079, 0.2427], ["La", 0.0527, 0.8359, 0.2047], ["La", 0.238, 0.8254, 0.8923], ["O", 0.5703, 0.6626, 0.4449], ["O", 0.3561, 0.5935, 0.5532], ["O", 0.8929, 0.2644, 0.5071], ["O", 0.1128, 0.5828, 0.5967], ["O", 0.3823, 0.0542, 0.1599], ["O", 0.5394, 0.3027, 0.0584], ["O", 0.0226, 0.451, 0.1975], ["O", 0.7462, 0.6206, 0.1625], ["O", 0.7594, 0.0178, 0.6258], ["O", 0.0962, 0.8725, 0.7753], ["La", 0.8837, 0.1602, 0.664], ["La", 0.7505, 0.3348, 0.3933], ["O", 0.409, 0.4706, 0.8125], ["O", 0.2311, 0.8109, 0.2532], ["La", 0.3568, 0.6695, 0.1613], ["O", 0.1268, 0.214, 0.1941], ["O", 0.0528, 0.8146, 0.5478], ["O", 0.6194, 0.0851, 0.1156], ["O", 0.2965, 0.8481, 0.5022], ["Y", 0.7944, 0.7436, 0.0254], ["O", 0.5153, 0.9489, 0.647], ["O", 0.9924, 0.0457, 0.5372], ["O", 0.7336, 0.8711, 0.1368], ["O", 0.3547, 0.7196, 0.7617], ["O", 0.01, 0.3358, 0.7185], ["O", 0.7418, 0.2698, 0.7792], ["O", 0.8133, 0.719, 0.3915], ["O", 0.1415, 0.3149, 0.4418], ["O", 0.2986, 0.0154, 0.8778], ["O", 0.1318, 0.6397, 0.8579], ["O", 0.4791, 0.8147, 0.2274], ["La", 0.3825, 0.3818, 0.9784], ["La", 0.7395, 0.6212, 0.5515], ["O", 0.0357, 0.1016, 0.7778], ["O", 0.8637, 0.8298, 0.8722], ["O", 0.3098, 0.5618, 0.3186], ["La", 0.2013, 0.405, 0.2669], ["O", 0.2033, 0.0685, 0.4199], ["La", 0.4519, 0.7624, 0.5904], ["La", 0.4703, 0.492, 0.4153], ["La", 0.5766, 0.3742, 0.7316], ["La", 0.9707, 0.9799, 0.9117], ["O", 0.8578, 0.1253, 0.0161], ["O", 0.6378, 0.7734, 0.9401], ["O", 0.6112, 0.413, 0.5425], ["O", 0.6982, 0.9351, 0.3863], ["La", 0.1603, 0.2324, 0.7817], ["O", 0.6069, 0.4046, 0.2748], ["O", 0.6571, 0.4862, 0.8756], ["La", 0.7785, 0.0519, 0.2169], ["La", 0.656, 0.7648, 0.2959], ["O", 0.1108, 0.9411, 0.0366]]}, "run_times": ["r²SCAN and HSE06 on the channel's crystal in our DFT code (8 atoms): 8 s on 16 vCPUs (Intel Xeon).", "melt, quench and vibrations of the glass with PET-MAD, 6 runs (95 atoms): 1,788 to 1,852 s each on 4 vCPUs (AMD EPYC).", "r²SCAN relaxation of the glass in our DFT code, 6 runs (95 atoms): 297 to 774 s each on 16 vCPUs (AMD EPYC, Intel Xeon).", "levels of the glass in our DFT code, once with HSE06 and twice with dielectric-dependent PBE0, 6 runs (95 atoms): 332 to 578 s each on 16 vCPUs (AMD EPYC, Intel Xeon).", "melt and quench of the insulator on the channel with PET-MAD, 10 runs (265 atoms): 1,187 to 1,265 s each on 16 vCPUs (AMD EPYC).", "r²SCAN relaxation of the stack in our DFT code, 10 runs (361 atoms): 265 to 736 s each on 16 vCPUs (AMD EPYC, Intel Xeon)."]}